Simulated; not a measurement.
{"formula": "Tl6SI4", "space_group": "P4/mnc", "property": "relaxed structure and ground state", "method": {"name": "vdW-DF-cx", "program": "VASP 6.6.1", "in_general": "The crystal is relaxed with density functional theory in VASP, a plane-wave PAW code, using vdW-DF-cx, a nonlocal van der Waals functional, with spin. DFT starts from a learned potential's guess (PET-MAD or PET-OMat) where that lies near the starting structure, and from the starting structure too where the guess goes far. A few collinear magnetic orders are tried wherever a moment survives, and the relaxation keeps the starting symmetry unless such an order lowers it. All this is at 0 K, for perfectly ordered crystals, without zero-point energy, spin–orbit coupling or a Hubbard U. VASP gives the energies, forces and stresses, and our own optimiser moves the atoms and the cell, with the stress corrected for the finite cutoff.", "caveats": ["Spin–orbit coupling, which is left out, may narrow this gap. In our tests on 202 insulators with thallium, pooled over methods from PBE and r²SCAN to hybrids and G₀W₀, it took 0.15 eV off the gap in the median, and up to 1.0."]}, "values": {"volume_Å3_per_atom": 35.72, "density_g_per_cm3": 7.46, "formation_energy_eV_per_atom": -0.55, "band_gap_eV": 1.42, "least_direct_gap_eV": 1.42, "magnetic_order": "none"}, "structure": {"cell": {"a": 9.064, "c": 9.565}, "sites": [["Tl", "4e", 0, 0, 0.3014], ["Tl", "8h", 0.1105, 0.3113, 0], ["S", "2a", 0, 0, 0], ["I", "8g", 0.1611, 0.6611, 0.25]], "relaxed_in": "vdW-DF-cx", "starting_structure": "a measured one from the Crystallography Open Database", "before_relaxation": {"space_group": "P4/mnc", "cell": {"a": 9.176, "c": 9.588}, "sites": [["Tl", "4e", 0, 0, 0.2984], ["Tl", "8h", 0.1076, 0.3101, 0], ["S", "2a", 0, 0, 0], ["I", "8g", 0.1623, 0.6623, 0.25]]}}, "measured": ["Measured at an unlisted temperature: a = 9.176 Å and c = 9.588 Å (Nguyen et al., Chemistry of Materials, 2013; COD 4001792). The relaxed volume is 2.7% smaller. In the measured cell, the relaxed fractional coordinates put every atom within 0.03 Å of its measured place."], "notes_on_the_results": {"notes": ["Relaxed Tl₆SI₄: space group P4/mnc, 22 atoms in the primitive cell, 35.72 Å³ per atom, 7.46 g/cm³", "Neighbours: Tl1 has 1 S at 2.88 Å and 4 I at 3.44 Å. Tl2 has 1 S at 2.99 Å, 6 I (4 at 3.44 and 2 at 4.00 Å) and 1 Tl at 3.96 Å. S has 6 Tl (2 at 2.88 and 4 at 2.99 Å). I has 8 Tl (6 at 3.44 and 2 at 4.00 Å). The shortest Tl–Tl distance is 3.80 Å.", "Formation energy: −0.550 eV per atom, from hcp Tl (space group P6_3/mmc), orthorhombic S₈ (space group Fddd) and solid I₂ (space group Cmce).", "Magnetism: no moments survive from a start with parallel spins.", "Band gap (vdW-DF-cx): 1.42 eV, direct, at Γ. Spin–orbit coupling, which is left out, may narrow this gap. In our tests on 202 insulators with thallium, pooled over methods from PBE and r²SCAN to hybrids and G₀W₀, it took 0.15 eV off the gap in the median, and up to 1.0."]}, "run_times": {"this_calculation": ["VASP, vdW-DF-cx single point (22 atoms, 8 k-points, spin-polarised, light settings): 1.7 min on 32 vCPUs (AMD EPYC).", "The learned potential PET-OMat, finite-difference Hessian to precondition DFT's relaxation, 2 runs (22 atoms): 11 s each on 4 vCPUs (AMD EPYC).", "VASP, vdW-DF-cx relaxation, 2 runs (22 atoms): 9.6 min (36 k-points, 3 steps) and 10 min (8 k-points, 6 steps) on 32 vCPUs (AMD EPYC).", "VASP, vdW-DF-cx single point with band energies (22 atoms, 3×3×3 k-mesh, bands at 57 k-points): 9.8 min on 32 vCPUs (AMD EPYC).", "Together these used 17 vCPU-hours."]}}